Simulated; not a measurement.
{"formula": "TlWOCl4", "space_group": "C2/m", "property": "altermagnetism and spin splitting", "method": {"name": "r²SCAN+U+rVV10 (U = 3 eV on W)", "program": "dft", "known_error": "Its classing of a given order agreed with a second analysis for all 137 antiferromagnets in our tests, so it is as sure as the calculated order and structure."}, "notes": ["The values leave out spin–orbit coupling.", "The remaining notes are on the crystal's structure and ground state.", "The magnetic orders were compared without spin–orbit coupling, which is strong on W, and can change which is lowest.", "r²SCAN+U+rVV10 can choose the wrong magnetic order, or give one to a crystal that really has none.", "A U can give moments to a compound with one d electron that really has none, as it does the metal SrVO₃, and VO₂, whose ions really pair."], "caution": "The crystal's structure or ground state is in some doubt; see the notes after the results.", "values": {"is_altermagnet": false, "largest_spin_moment_within_a_sphere_μB": 0.42}, "structure": {"cell": {"a": 12.139, "b": 3.777, "c": 7.54, "beta": 109.38}, "sites": [["Tl", "2a", 0, 0, 0], ["W", "2d", 0, 0.5, 0.5], ["O", "2c", 0, 0, 0.5], ["Cl", "4i", 0.3501, 0, 0.2004], ["Cl", "4i", 0.3596, 0, 0.6559]], "relaxed_in": "r²SCAN+U+rVV10 (U = 3 eV on W)", "starting_structure": "a calculated one, made by putting other elements into a structure from the Materials Project or the Crystallography Open Database and relaxing it with the learned potential PET-OMat"}, "ground_state": {"method": "r²SCAN+U+rVV10", "program": "dft", "energy_above_hull_meV_per_atom": 0, "magnetic_order": "antiferromagnetic"}, "notes_on_the_results": {"notes": ["In the calculated order, spins are parallel out to 6.36 Å, and opposed in half of the W–W pairs at 7.55 Å and in all at 8.18 Å. The real crystal's pattern can be another.", "It isn't an altermagnet, since a translation takes one spin's atoms to the other's, which makes the two spins' bands the same at every k-point. None of the orders that were searched is one.", "The remaining notes are on the crystal's structure and ground state.", "The gap in r²SCAN+U+rVV10 may be too narrow, but a U on Mo or W can also open a gap in a crystal that is really a metal."]}}